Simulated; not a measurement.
{"formula": "Ti5Mn4In", "space_group": "P4/mmm", "property": "magnetic moments under pressure", "method": {"name": "r²SCAN, from cells of slightly less and more volume with the shape and atoms relaxed, at 0 K", "program": "dft", "known_error": "In our tests of r²SCAN on three strongly magnetic metals, the net moment's fall with pressure was within 12% of the measured one in two of them, but three times too small in YFe₂, and in 29 crystals whose d ln m/d ln V was 1 or more, another meta-GGA found no magnetic order in half, and typically differed by a factor of two in the rest."}, "notes": ["The remaining notes are on the crystal's structure and ground state.", "r²SCAN can give a metal moments that are too large, or that the real one lacks, and can choose the wrong order."], "caution": "Some of these results are doubtful; see the notes after them.", "structure": {"cell": {"a": 3.052, "c": 15.793}, "sites": [["Ti", "1a", 0, 0, 0], ["Ti", "2g", 0, 0, 0.1944], ["Ti", "2g", 0, 0, 0.3722], ["Mn", "2h", 0.5, 0.5, 0.0945], ["Mn", "2h", 0.5, 0.5, 0.2889], ["In", "1d", 0.5, 0.5, 0.5]], "relaxed_in": "r²SCAN", "starting_structure": "a calculated one from the Open Quantum Materials Database"}, "values": {"log_moment_slope_with_log_volume": 6.0, "hydrostatic_bulk_modulus_GPa": 98.7}, "ground_state": {"method": "r²SCAN", "program": "dft", "energy_above_hull_meV_per_atom": 28, "magnetic_order": "ferrimagnetic", "kind_of_order_is_decided_in_this_method": false}, "notes_on_the_results": {"notes": ["With 2% less and more volume (steps of 0.02 in ln V), and the shape and atoms relaxed, in the same magnetic order, the pressure changes by +2.12 and −1.83 GPa, which is a bulk modulus of 98.7 GPa. Each 1% of volume changes a by 0.32% and c by 0.37%.", "The integral of the spin density's size, which is 1.01 μB per atom, changes by −11.25% when squeezed and by +12.76% when stretched, so d ln m/d ln V is 6.00. The net moment changes by −0.174 and +0.209 μB per formula unit.", "Its elastic constants didn't settle whether the structure is mechanically stable, and these results are for it with its symmetry kept.", "The remaining notes are on the crystal's structure and ground state.", "The magnetic order is undecided, since the lowest states are too close to rank with confidence."]}, "run_times": {"this_property": ["r²SCAN relaxation in a fixed cell, 5 runs (10 atoms, 576 k-points, spin-polarised): from 24 s (2 steps) to 41 s (4 steps) on 16 vCPUs (AMD EPYC), summing to 2.5 min."]}}